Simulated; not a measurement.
{"formula": "CsKPtSe2", "space_group": "Imm2", "property": "refractive index and optical absorption", "method": {"name": "r²SCAN+rVV10 by independent particles, moved to HSE06's gap, without excitons, local fields, phonons or spin–orbit coupling", "program": "dft", "known_error": "In our tests on 54 crystals with direct gaps over 1.2 eV, it missed the refractive index measured below the gap by 3% on average, while Abbe numbers were about a quarter too high, and absorption near the edge was often only half the measured."}, "notes": ["If p, d or f levels of Pt form a band edge, spin–orbit coupling mixes them, which can brighten a weak or forbidden transition, though not one that parity forbids, and can shrink the spread between polarisations.", "The onsets share the error of HSE06's gap. In our tests on nine compounds of Pd, Pt or Ir without moments, none an oxide, fluoride or chloride, HSE06 missed the measured gap by 0.3 eV on average, either way.", "Coordinates of k are in the reciprocal axes of the conventional cell.", "The remaining notes are on the crystal's structure and ground state.", "The gap in r²SCAN+rVV10 is typically 20 to 30% too narrow, by our tests."], "structure": {"cell": {"a": 3.792, "b": 7.657, "c": 10.147}, "sites": [["Cs", "2a", 0, 0, 0], ["K", "2a", 0, 0, 0.3956], ["Pt", "2b", 0, 0.5, 0.1911], ["Se", "4d", 0, 0.2114, 0.6912]], "relaxed_in": "r²SCAN+rVV10", "starting_structure": "a calculated one from the Open Quantum Materials Database"}, "values": {"refractive_index_at_long_wavelengths": 2.38, "electronic_permittivity": 5.66, "refractive_index_at_589_nm": 2.58, "refractive_index_at_589_nm_by_polarisation": {"along a": 2.97, "along b": 2.55, "along c": 2.14}, "birefringence_at_long_wavelengths": 0.617, "birefringence_at_589_nm": 0.832, "abbe_number": null, "onset_of_direct_absorption_at_1_per_μm_eV": 2.69, "onset_above_band_gap_eV": 0.69, "onset_of_direct_absorption_at_10_per_μm_eV": 3.17, "direct_absorption_at_589_nm_per_μm": 0, "efficiency_of_an_ideal_solar_cell_0.5_μm_thick_by_direct_absorption_percent": 6.1}, "ground_state": {"method": "r²SCAN+rVV10", "program": "dft", "energy_above_hull_meV_per_atom": 27, "magnetic_order": "none"}, "notes_on_the_results": {"notes": ["Every transition is moved up by 0.80 eV, which makes the least direct gap 2.67 eV, as in HSE06. The band gap in HSE06 is 2.00 eV, and without phonons nothing is absorbed between the two.", "The transition across r²SCAN+rVV10's least direct gap, at the zone-boundary point k = (0.5, 0.5, 0.5), is weak: its Kane energy 2|p|²/m is 0.04 eV, as a mean over polarisations (0.08 along a, 0.02 along b and 0.00 along c). The first transition at that point whose mean Kane energy is 1 eV or more lies 1.31 eV higher.", "Some polarisation reaches 1 per μm at 2.68 eV, and at 2.78 eV all of them do, a spread of 0.10 eV. By axis, it is first reached at 2.68 eV along a, 2.69 eV along b and 2.78 eV along c.", "Up to 10 eV, the mean ε₂, smoothed by 0.1 eV, has peaks of 10 at 3.8 eV and 7.3 at 5.8 eV.", "The mean index rises by 0.2175 from 656 to 486 nm, for an Abbe number of 7.3, which doesn't count, since the crystal absorbs at or near those wavelengths.", "Sunlight (AM1.5G) offers 14.5 mA/cm² above the band gap of 2.00 eV, of which a film 500 nm thick on a mirror, with no reflection at its front, absorbs 4.0 by direct transitions. With only the radiative loss of a perfect absorber with that gap, a film's efficiency would be 6.1%. With so indirect a gap a real film also absorbs with a phonon's help, as silicon does, and could be far more efficient."]}, "run_times": {"this_property": ["HSE06 single point with band energies (5 atoms, 135 k-points, bands at 8 k-points): 27 s on 16 vCPUs (Intel Xeon).", "r²SCAN+rVV10 single point with independent-particle optics (5 atoms, 135 k-points, 66 bands, k·p interpolation between the k-points): 76 s on 4 vCPUs (Intel Xeon).", "r²SCAN+rVV10 single point with independent-particle optics (5 atoms, 135 k-points, 1 k-point for the optics, 16 empty bands): 26 s on 4 vCPUs (Intel Xeon).", "Together these used 14 vCPU-minutes."]}}